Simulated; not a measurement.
{"formula": "YOF", "space_group": "R-3m", "property": "a dopant's or impurity's charge states, levels and formation energy", "of": {"defect": "interstitial Au"}, "series": ["Guests between the atoms in YOF (R-3m)", "Au between the atoms in different crystals"], "results": {"r²SCAN": {"method": {"name": "r²SCAN supercell at one k-point, searched from several starting structures in PBEsol, with more supplied afterwards, corrected for its size, and set against HSE06's band edges, with the energies of the states that are stable or nearly so from a larger supercell of 132 atoms", "program": "VASP 6.6.1 for the supercells and the alignment of the band edges, and our DFT code for the host's permittivities, gap in HSE06 and competing phases, with our own scripts for the search, the relaxations and the size correction", "known_error": "As it's run here, against 10 measured levels of interstitials (all in Si or Ge), this method was 0.08 eV off on average, or 7% of the gap (18% at worst), where guessing mid-gap is 27% off. Any that it didn't find in the gap (2) count as at its edge. That passed our mark. As it's run here, against 33 measured levels of 4d and 5d metals on a site (21 in Si or Ge), this method was 0.18 eV off on average, or 14% of the gap (35% at worst), and mostly too high, where guessing mid-gap is 26% off. Any that it didn't find in the gap (5) count as at its edge. That passed our mark. The tests of the method as it's run here weren't blind: the calculation, and our rules for which values count, were refined after results on those cases had been seen, though nothing was fitted to them. Formation energies were checked only for 8 interstitial 3d metals in Si, and were 0.43 eV (16%) from measured ones on average, and mostly too low.", "formation_energies": "They are VASP's, all lowered by 0.07 eV, which is our DFT code's difference from it on single points at a charge of +1, each with its own elements. That is because VASP's PAW files here are lighter. At a charge of +4 the shifted energy still lies about 0.11 eV above our DFT code's."}, "values": {"host_band_gap_in_HSE06_eV": 6.64, "stable_charges": [4, 3, 1, -1], "transition_levels": [{"charges": "+4/+3", "above_valence_band_eV": 0.48, "below_conduction_band_eV": 6.16}, {"charges": "+3/+1", "above_valence_band_eV": 1.36, "below_conduction_band_eV": 5.28}, {"charges": "+1/-1", "above_valence_band_eV": 3.81, "below_conduction_band_eV": 2.83}], "formation_energy_with_fermi_level_at_valence_band_top_eV": {"+4": -1.08, "+3": -0.6, "+2": 1.11, "+1": 2.12, "0": 6.7, "-1": 9.75}, "formation_energy_with_fermi_level_in_mid_gap_eV": 5.44, "growth_for_these_energies": {"favours_the_defect": "most", "chemical_potentials_from_elements_at_0_K_eV": {"Au": 0.0}, "in_equilibrium_with": ["elemental Au"]}, "unpaired_electrons": {"+4": 1, "+3": 0, "+1": 0, "-1": 0}, "capture_of_a_carrier": {"charge_before": 3, "captures": "electron", "zero_phonon_line_eV": 4.93, "relaxation_energy_eV": 1.42, "mean_phonon_energy_meV": null, "huang_rhys_factor": null, "classical_barrier_to_nonradiative_capture_eV": null, "emission_peak_if_radiative_eV": 3.5, "emission_width_at_300_K_eV": 0.77}, "further_charges_may_be_stable": true}, "bader_charges": {"method": "Bader's partition of r²SCAN's density in our DFT code, on VASP's structures and spins, in units of e. They are usually much smaller than formal charges.", "by_the_cell's_charge": {"+4": {"guest": 1.15, "nearest_neighbours": [{"element": "O", "count": 6, "mean_charge": -1.19, "in_the_perfect_crystal": -1.44}]}, "+3": {"guest": 0.99, "nearest_neighbours": [{"element": "O", "count": 4, "mean_charge": -1.19, "in_the_perfect_crystal": -1.44}]}, "+1": {"guest": 0.42, "nearest_neighbours": [{"element": "O", "count": 2, "mean_charge": -1.3, "in_the_perfect_crystal": -1.44}, {"element": "F", "count": 3, "mean_charge": -0.84, "in_the_perfect_crystal": -0.85}]}, "−1": {"guest": -0.6, "nearest_neighbours": [{"element": "Y", "count": 4, "mean_charge": 2.19, "in_the_perfect_crystal": 2.29}, {"element": "O", "count": 3, "mean_charge": -1.41, "in_the_perfect_crystal": -1.44}, {"element": "F", "count": 4, "mean_charge": -0.84, "in_the_perfect_crystal": -0.85}]}}}, "second_code": {"method": "Our DFT code repeated the stable states in r²SCAN as single points on VASP's structures and spins, with its own PAW files and its own energies of the elements. It then searched each for a lower electronic state, with the spin free and the atoms held. The structures, the band edges, any change in a larger supercell and any hydrogen-like estimate are taken from the first calculation, so those aren't checked.", "levels_above_valence_band": {"(+4/+3)": {"VASP_eV": 0.48, "dft_eV": 0.51, "difference_as_percent_of_the_gap": 0.4}, "(+3/+1)": {"VASP_eV": 1.36, "dft_eV": 1.41, "difference_as_percent_of_the_gap": 0.6}, "(+1/−1)": {"VASP_eV": 3.81, "dft_eV": 3.83, "difference_as_percent_of_the_gap": 0.2}}, "formation_energy_from_the_elements_in_mid_gap": {"VASP_eV": 5.51, "dft_eV": 5.44, "difference_as_percent": -1.3}, "search_by_charge": {"+4": "It found no state more than 0.05 eV lower.", "+3": "It found no state more than 0.05 eV lower.", "+1": "It found no state more than 0.05 eV lower.", "−1": "It found no state more than 0.05 eV lower."}}, "g0w0": {"method": "Our DFT code ran G₀W₀ from r²SCAN, without spin–orbit coupling, on the host's own cell, with a k-mesh of 8×8×4, and on the defect's closed shells, with the supercell's 66 sites and one k-point. A closed shell's quasiparticle gives the level with the atoms held, and our own code corrects that for the cell's size, taking its charge as a point. VASP's energy of the relaxation that follows is added where an electron leaves, and subtracted where one arrives. A level that takes several electrons at once is the mean of its steps. These levels weren't converged in the cell's size or checked against measurements, and a d or f level can depend strongly on the functional from which G₀W₀ starts.", "host's_gap_eV": 7.62, "levels": {"(+4/+3)": {"r²SCAN's_level_as_percent_of_HSE06's_gap": 7, "G₀W₀'s_level_above_its_valence_band_eV": 0.3, "as_percent_of_its_gap": 4, "steps": [{"from_charge": 3, "to_charge": 4, "G₀W₀'s_level_with_the_atoms_held_eV": -0.51, "r²SCAN's_relaxation_energy_in_the_first_supercell_eV": 0.77, "change_in_a_larger_supercell_eV": 0.04}]}, "(+3/+1)": {"r²SCAN's_level_as_percent_of_HSE06's_gap": 21, "G₀W₀'s_level_above_its_valence_band_eV": 1.44, "as_percent_of_its_gap": 19, "steps": [{"from_charge": 3, "to_charge": 2, "G₀W₀'s_level_with_the_atoms_held_eV": 3.24, "change_in_a_larger_supercell_eV": 0.28}, {"from_charge": 1, "to_charge": 2, "G₀W₀'s_level_with_the_atoms_held_eV": 0.11, "r²SCAN's_relaxation_energy_in_the_first_supercell_eV": 0.89}]}, "(+1/−1)": {"r²SCAN's_level_as_percent_of_HSE06's_gap": 57, "G₀W₀'s_level_above_its_valence_band_eV": 4.2, "as_percent_of_its_gap": 55, "steps": [{"from_charge": 1, "to_charge": 0, "G₀W₀'s_level_with_the_atoms_held_eV": 7.03, "r²SCAN's_relaxation_energy_in_the_first_supercell_eV": 1.79, "change_in_a_larger_supercell_eV": -0.08}, {"from_charge": -1, "to_charge": 0, "G₀W₀'s_level_with_the_atoms_held_eV": 1.74, "r²SCAN's_relaxation_energy_in_the_first_supercell_eV": 1.49, "change_in_a_larger_supercell_eV": 0.01, "doubt": "The guest has a host atom's site at a charge of −1 but not at 0, so this relaxation energy includes that rearrangement."}]}}}}, "HSE06": {"method": {"name": "HSE06 supercell at one k-point, with the atoms relaxed from where r²SCAN left them after a search in PBEsol, and from the structures that were supplied afterwards, and corrected for its size, with r²SCAN's changes of energy in a larger supercell of 132 atoms", "program": "Our DFT code, after the semilocal runs in VASP 6.6.1, with our own scripts for the search, the relaxations and the size correction", "known_error": "As it's run here, against 9 measured levels of interstitials (all in Si or Ge), this method was 0.13 eV off on average, or 12% of the gap (28% at worst), where guessing mid-gap is 26% off. Any that it didn't find in the gap (2) count as at its edge. That missed our pass mark, since it lacked over a fifth of the levels. It gave no value for 1 more. As it's run here, against 33 measured levels of 4d and 5d metals on a site (21 in Si or Ge), this method was 0.12 eV off on average, or 10% of the gap (32% at worst), and mostly too high, where guessing mid-gap is 26% off. Any that it didn't find in the gap (6) count as at its edge. That passed our mark. The tests of the method as it's run here weren't blind: the calculation, and our rules for which values count, were refined after results on those cases had been seen, though nothing was fitted to them."}, "values": {"host_band_gap_eV": 6.64, "stable_charges": [4, 3, 1, -1], "transition_levels": [{"charges": "+4/+3", "above_valence_band_eV": 0.29, "below_conduction_band_eV": 6.35}, {"charges": "+3/+1", "above_valence_band_eV": 1.44, "below_conduction_band_eV": 5.19}, {"charges": "+1/-1", "above_valence_band_eV": 3.95, "below_conduction_band_eV": 2.69}], "further_charges_may_be_stable": true}}, "DD-RSH-CAM": {"method": {"name": "DD-RSH-CAM supercell at one k-point, with the atoms relaxed from where r²SCAN left them after a search in PBEsol, and from the structures that were supplied afterwards, and corrected for its size, with r²SCAN's changes of energy in a larger supercell of 132 atoms", "program": "Our DFT code, after the semilocal runs in VASP 6.6.1, with our own scripts for the search, the relaxations and the size correction", "known_error": "As it's run here, against 9 measured levels of interstitials (all in Si or Ge), this method was 0.23 eV off on average, or 20% of the gap (54% at worst), and mostly too high, where guessing mid-gap is 26% off. Any that it didn't find in the gap (2) count as at its edge. That missed our pass mark, since it lacked over a fifth of the levels. It gave no value for 1 more. As it's run here, against 31 measured levels of 4d and 5d metals on a site (21 in Si or Ge), this method was 0.17 eV off on average, or 13% of the gap (32% at worst), and mostly too high, where guessing mid-gap is 25% off. Any that it didn't find in the gap (6) count as at its edge. That passed our mark. It gave no value for 2 more. The tests of the method as it's run here weren't blind: the calculation, and our rules for which values count, were refined after results on those cases had been seen, though nothing was fitted to them."}, "values": {"host_band_gap_eV": 8.52, "stable_charges": null, "transition_levels": [{"charges": "+3/+1", "above_valence_band_eV": 2.53, "below_conduction_band_eV": 6.0}, {"charges": "+1/-1", "above_valence_band_eV": 5.24, "below_conduction_band_eV": 3.29}]}}}, "formation_energy_from_the_elements_in_mid_gap": {"about": "The guest comes from its element at 0 K, and any atom that it replaces returns to its own, so no compound limits their chemical potentials. The Fermi level is in the middle of HSE06's gap, and each method has its own lowest charge there. The elements have r²SCAN's structures and magnetic orders in each method, but for weak moments and moves worth under 0.05 eV, and any change that r²SCAN found in a larger supercell is added in each. Unless it's noted otherwise, the r²SCAN and rev-vdW-DF2 values are VASP's, shifted by our DFT code's difference from it on single points in r²SCAN. The HSE06 value comes from the same code and supercells as its levels, with no dispersion forces. The rev-vdW-DF2 value comes from single points in VASP on r²SCAN's structures and spins, at each charge within 0.5 eV of the lowest in r²SCAN. HSE06's and rev-vdW-DF2's formation energies haven't been checked against measurements.", "r²SCAN": {"program": "VASP, shifted towards our DFT code", "charge": 1, "energy_eV": 5.44}, "HSE06": {"program": "our DFT code", "charge": 1, "energy_eV": 5.56, "by_charge_with_fermi_level_at_valence_band_top_eV": {"+4": -0.93, "+3": -0.65, "+1": 2.24, "−1": 10.14}}, "rev-vdW-DF2": {"program": "VASP, shifted towards our DFT code", "charge": 1, "energy_eV": 5.5}, "agreement": {"on_the_sign": "they agree", "spread_eV": 0.12, "spread_as_percent_of_the_mean_size": 2}}, "explaining_quantities": {"about": "These are for the first supercell, and the charges that came out stable, except those whose energy is only an estimate. Each functional relaxes from the last one's structure, and stops once it's predicted to gain under 8 meV more (16 in r²SCAN, after its first step), so distances may be a few hundredths of an Å off its own minimum, or still the last one's. One k-point can split bonds that should be equal, by as much as 6% for a soft centre in a narrow gap, and so a splitting of that size doesn't show a real distortion. A guest's move off its site may be false too. Orbitals are Kohn–Sham ones at the supercell's one k-point, which misses the band edges, and count from that functional's own valence-band top with no correction for the cell's charge, so they aren't transition levels. The nearest atoms needn't all be bonded.", "host_band_edges_on_r²SCAN's_structure_with_the_mean_potentials_aligned": {"r²SCAN": {"valence_band_top_eV": 0.0, "conduction_band_bottom_eV": 5.5}, "HSE06": {"valence_band_top_eV": -0.74, "conduction_band_bottom_eV": 5.89}}, "host_static_permittivity_in_r²SCAN_principal_values": [11.8, 12.6, 12.6], "r²SCAN": {"moments_and_shares": "within VASP's atomic spheres", "by_charge": {"+4": {"nearest_atoms_Å": {"O": [2.05, 2.05, 2.05, 2.05, 2.35, 2.35]}, "largest_move_of_a_host_atom_Å": 0.32, "the_cell's_moment_μB": 1, "moment_on_the_guest_μB": 0.26, "highest_filled_orbital": {"eV": -0.18, "percent_on_the_guest": 22}, "lowest_empty_orbital": {"eV": 0.9, "percent_on_the_guest": 31}}, "+3": {"nearest_atoms_Å": {"O": [2.05, 2.05, 2.05, 2.05, 2.55, 2.55]}, "largest_move_of_a_host_atom_Å": 0.32, "the_cell's_moment_μB": 0, "highest_filled_orbital": {"eV": 0.3, "percent_on_the_guest": 23}, "lowest_empty_orbital": {"eV": 2.04, "percent_on_the_guest": 44}}, "+1": {"nearest_atoms_Å": {"O": [2.07, 2.07], "F": [2.51, 2.51, 2.52, 2.52, 2.53, 2.53]}, "largest_move_of_a_host_atom_Å": 0.26, "the_cell's_moment_μB": 0, "highest_filled_orbital": {"eV": 0.61, "percent_on_the_guest": 56}, "lowest_empty_orbital": {"eV": 5.26, "percent_on_the_guest": 37}}, "-1": {"nearest_atoms_Å": {"Y": [2.58, 2.68, 2.69, 2.72], "F": [2.61, 2.66, 2.67, 2.84], "O": [2.92, 2.94, 3.0]}, "largest_move_of_a_host_atom_Å": 2.65, "the_cell's_moment_μB": 0, "highest_filled_orbital": {"eV": 1.35, "percent_on_the_guest": 40}, "lowest_empty_orbital": {"eV": 5.58, "percent_on_the_guest": 1}}}}, "HSE06": {"moments_and_shares": "Hirshfeld's and Voronoi's, in our DFT code", "by_charge": {"+4": {"nearest_atoms_Å": {"O": [2.02, 2.02, 2.02, 2.02, 2.33, 2.33]}, "largest_move_of_a_host_atom_Å": 0.35, "the_cell's_moment_μB": 1, "moment_on_the_guest_μB": 0.27, "highest_filled_orbital": {"eV": -0.05, "percent_on_the_guest": 25}, "lowest_empty_orbital": {"eV": 2.14, "percent_on_the_guest": 28}}, "+3": {"nearest_atoms_Å": {"O": [2.01, 2.01, 2.02, 2.02]}, "largest_move_of_a_host_atom_Å": 0.35, "the_cell's_moment_μB": 0, "highest_filled_orbital": {"eV": 0.37, "percent_on_the_guest": 21}, "lowest_empty_orbital": {"eV": 3.72, "percent_on_the_guest": 39}}, "+1": {"nearest_atoms_Å": {"O": [2.06, 2.06], "F": [2.51, 2.51, 2.51, 2.52, 2.53, 2.53]}, "largest_move_of_a_host_atom_Å": 0.26, "the_cell's_moment_μB": 0, "highest_filled_orbital": {"eV": 0.74, "percent_on_the_guest": 52}, "lowest_empty_orbital": {"eV": 6.59, "percent_on_the_guest": 28}}, "-1": {"nearest_atoms_Å": {"Y": [2.61, 2.69, 2.7, 2.72], "F": [2.63, 2.67, 2.68, 2.84], "O": [2.92, 2.94, 3.0]}, "largest_move_of_a_host_atom_Å": 2.65, "the_cell's_moment_μB": 0, "highest_filled_orbital": {"eV": 1.81, "percent_on_the_guest": 45}, "lowest_empty_orbital": {"eV": 6.68, "percent_on_the_guest": 1}}}}, "DD-RSH-CAM": {"moments_and_shares": "Hirshfeld's and Voronoi's, in our DFT code", "by_charge": {"+5": {"is_settled": false, "nearest_atoms_Å": {"O": [2.01, 2.03], "F": [2.27, 2.28, 2.43, 2.5]}, "largest_move_of_a_host_atom_Å": 0.99, "the_cell's_moment_μB": 2, "moment_on_the_guest_μB": 0.61, "highest_filled_orbital": {"eV": 0.62, "percent_on_the_guest": 36}, "lowest_empty_orbital": {"eV": 4.85, "percent_on_the_guest": 57}}, "+3": {"is_settled": false, "nearest_atoms_Å": {"O": [2.0, 2.0, 2.0, 2.0]}, "largest_move_of_a_host_atom_Å": 0.38, "the_cell's_moment_μB": 0, "highest_filled_orbital": {"eV": 0.3, "percent_on_the_guest": 19}, "lowest_empty_orbital": {"eV": 5.89, "percent_on_the_guest": 40}}, "+1": {"is_settled": false, "nearest_atoms_Å": {"O": [2.06, 2.06], "F": [2.51, 2.51, 2.52, 2.52, 2.53, 2.53]}, "largest_move_of_a_host_atom_Å": 0.26, "the_cell's_moment_μB": 0, "highest_filled_orbital": {"eV": 0.89, "percent_on_the_guest": 52}, "lowest_empty_orbital": {"eV": 8.54, "percent_on_the_guest": 1}}, "-1": {"is_settled": false, "nearest_atoms_Å": {"Y": [2.62, 2.7, 2.71, 2.74], "F": [2.65, 2.69, 2.71, 2.87], "O": [2.93, 2.94, 3.01]}, "largest_move_of_a_host_atom_Å": 2.67, "the_cell's_moment_μB": 0, "highest_filled_orbital": {"eV": 2.38, "percent_on_the_guest": 49}, "lowest_empty_orbital": {"eV": 8.57, "percent_on_the_guest": 2}}}}}, "structure": {"host": {"relaxed_in": "r²SCAN", "relaxed_by": "our DFT code", "cell": {"a": 3.796, "c": 18.899}, "sites": [["Y", "6c", 0, 0, 0.2415], ["O", "6c", 0, 0, 0.1213], ["F", "6c", 0, 0, 0.3695]], "starting_structure": "a measured one from the Crystallography Open Database"}, "defect_in_r²SCAN": {"supercell_vectors_Å": [[7.592, -6.575, 0.0], [-7.592, -2.192, 6.3], [-1.898, -7.671, -6.3]], "the_16_nearest_atoms_from_the_guest_by_charge_Å": {"+4": [["O", 1.64, 0.91, -0.83], ["O", -1.64, -0.91, 0.83], ["O", 0.02, -1.88, -0.83], ["O", -0.02, 1.88, 0.83], ["O", -1.87, 1.08, -0.93], ["O", 1.87, -1.09, 0.93], ["F", 0.06, -0.04, 2.68], ["F", -0.07, 0.04, -2.68], ["Y", 2.04, 1.12, 1.66], ["Y", -2.04, -1.12, -1.66], ["Y", -0.05, 2.33, -1.67], ["Y", 0.05, -2.34, 1.67], ["Y", -2.06, 1.2, 1.62], ["Y", 2.06, -1.2, -1.62], ["O", 0.01, 4.32, -0.82], ["O", -0.01, -4.32, 0.82]], "+3": [["O", 1.66, -0.89, 0.8], ["O", -1.66, 0.89, -0.8], ["O", -0.05, -1.88, -0.83], ["O", 0.05, 1.88, 0.83], ["O", -2.03, -1.19, 0.97], ["O", 2.03, 1.19, -0.97], ["F", -0.13, -0.11, 2.66], ["F", 0.13, 0.11, -2.66], ["Y", -2.06, 1.02, 1.61], ["Y", 2.06, -1.02, -1.61], ["Y", -0.13, -2.31, 1.63], ["Y", 0.13, 2.32, -1.63], ["Y", 2.12, 1.21, 1.53], ["Y", -2.12, -1.21, -1.53], ["F", 1.91, -3.17, 2.32], ["F", -1.91, 3.18, -2.32]], "+1": [["O", 0.0, 0.01, 2.07], ["O", 0.0, -0.01, -2.07], ["F", -2.11, 1.19, -0.66], ["F", 2.08, -1.24, 0.67], ["F", 2.13, 1.17, -0.66], ["F", -2.1, -1.23, 0.67], ["F", 0.02, 2.44, 0.66], ["F", -0.01, -2.44, -0.67], ["Y", 0.0, 2.33, -1.74], ["Y", 2.03, 1.16, 1.75], ["Y", -2.02, -1.17, -1.74], ["Y", -2.03, 1.16, 1.75], ["Y", 2.03, -1.18, -1.74], ["Y", 0.0, -2.34, 1.75], ["O", -1.88, 3.3, -2.31], ["O", 1.9, 3.3, -2.29]], "-1": [["Y", 0.09, -0.02, 2.58], ["F", -1.9, 1.2, 1.33], ["F", 0.08, -2.28, 1.36], ["F", 2.06, 1.08, 1.31], ["Y", -1.92, 1.16, -1.45], ["Y", 0.07, -2.27, -1.44], ["Y", 2.02, 1.13, -1.42], ["F", 0.06, 0.01, -2.84], ["O", -1.94, -1.13, -1.86], ["O", 0.05, 2.3, -1.83], ["O", 2.05, -1.14, -1.86], ["O", -1.81, -1.08, 2.89], ["O", 0.05, 2.16, 2.9], ["O", 1.99, -1.1, 2.9], ["F", -3.69, 0.09, -0.22], ["F", -1.75, -3.26, -0.22]]}}}, "notes": {"on all the methods": ["Charges from +5 to −1 were calculated, in a supercell of 66 atoms whose images lie 10.0 Å apart. There, at one mean-value k-point, away from Γ, VASP relaxed 209 defect structures with PBEsol, and then, with r²SCAN, the best at each charge that the defect held. A relaxation stops, often at its first step in the second functional, once it is predicted to gain under 4 meV more in the first or 8 meV in the second (16 after its first step), and that gain is counted. One that runs out of steps may have up to 50 meV left. The size correction (after Kumagai and Oba) uses a static permittivity of 11.8 to 12.6 by axis. Of the structures in PBEsol, 160 began from random places, at charges of +5, +4, +3, +2, +1, 0 and −1, and 30 of these came to no usable end. An earlier best structure at each such charge was also relaxed further in PBEsol, towards a tolerance of 0.2 meV. Where PBEsol left other forms near the best there, the lowest few were relaxed in r²SCAN too. Last, 13 in PBEsol began from the best structure of a nearby charge. That stage, with its finds carried to nearby charges, lowered the first supercell's own state by 1.21 eV at +5 and 0.44 eV at −1. Since the first supercell's size can decide between close structures, one more of them, at a charge of +4, was relaxed in r²SCAN in a larger one too. No clearly lower state came of that. After all that, one more structure was supplied, since other runs of ours suggested a lower state or a further stable charge. At −1 there was one that we had reached by relaxations, at this charge or others, from a starting structure with the guest in a host atom's place and that atom beside it. That one was relaxed in r²SCAN in the first supercell and, if it was sound there, in the larger one, which decides. That lowered r²SCAN's own state by 0.78 eV at −1. Each form that we had reached so was also tried in PBEsol at any nearby charge where it seemed promising, and only the best were supplied.", "But for what was supplied, only its likeliest places and some random ones were calculated, so a lower one may have been missed.", "A guest that takes a host atom's site, and leaves that atom between the others, can count as this defect too, but the search often misses such forms. The values aren't compared with those of the two as separate defects, which may cost less.", "At a charge of −1 it has in effect taken one F's site in the first supercell, so the atom without a site is the host's.", "At a charge of +5 the larger supercell changed the energy by far more than is usual, so the two cells may have relaxed to different structures, and the energies and levels there are less sure.", "Only the nearest neighbours are listed, so longer bonds may be left out.", "Every value leaves out spin–orbit coupling, which in r²SCAN hardly changes the host's gap. It is strong in the 5d shell of Au, so any level or spin that involves that shell is less sure.", "The host was relaxed with its symmetry kept. On a coarser k-mesh that both codes took, VASP's gap with the supercell's PAW files differs from our DFT code's in HSE06 by −0.002 eV (+0.0%), and in DD-RSH-CAM by +0.013 eV (+0.2%).", "DD-RSH-CAM's share of exact exchange comes from the electronic permittivity in r²SCAN, and wasn't made self-consistent. Fitted to the screening in the random-phase approximation on r²SCAN's bands, its inverse range is 1.47 Å⁻¹.", "The search can still miss a lower structure. In 91 settled defects of a random sample, twelve further random starting structures at each charge that they held lowered the least energy at some Fermi level by over 0.1 eV in 11, in r²SCAN's first supercell. The median of those falls was 0.4 eV (17% of the gap), and the largest 1.9 eV. Counting unstable charges too, 27 of 424 states fell by over 0.1 eV. This record's search had one more round than was tested there, and how often that still misses a structure wasn't measured.", "At a charge of −1, the search's last stage replaced its earlier state, for a gain of under 0.5 eV. That earlier state could still be the lower in a larger supercell or a hybrid.", "To scale any error here, 0.1 eV is 1.5% of this crystal's gap in HSE06. The tests and other runs of ours that the methods' notes cite mostly used earlier builds of the programs."], "on r²SCAN": ["Aligned by the mean electrostatic potential, HSE06's valence-band top lies 0.74 eV below r²SCAN's, and its conduction-band bottom 0.39 eV above r²SCAN's, whose gap is 5.50 eV with the supercell's settings. Unless it is said below, a deep level stays put while those edges move, so its depth changes by that edge's shift.", "With r²SCAN, VASP also relaxed the states that are stable or nearly so in a larger supercell, of 132 atoms whose images lie 12.8 Å apart, and corrected them likewise. That changed their energies by +1.68 eV at +5, −0.32 eV at +4, −0.28 eV at +3, 0.00 eV at +2, −0.01 eV at +1, −0.09 eV at 0 and −0.08 eV at −1. The results include those changes, while the structures are the first cell's. Any other charge takes the change of the nearest one that was repeated. Counting from the valence-band top, the first cell alone gave (+5/+3) at 0.78 eV; (+3/+1) at 1.23 eV; (+1/−1) at 3.85 eV. A still larger cell might move (+3/+1) by up to as much again, either way.", "The level (+3/+1) takes more than one electron at once (negative U), and there the charge +2 lies 0.35 eV higher. The level (+1/−1) takes more than one electron at once (negative U), and there the charge 0 lies 0.76 eV higher.", "At a charge of +3, it has 4 O at 2.05 Å. At a charge of +4, with one unpaired electron and 78% of the atoms' spin on two O and one Au, it has 6 O at 2.05 to 2.35 Å. At a charge of +1, it has 2 O at 2.07 Å and 3 F at 2.51 Å. At a charge of −1, it has 4 Y at 2.58 to 2.72 Å, 4 F at 2.61 to 2.84 Å and 3 O at 2.92 to 3.00 Å, and one F atom has moved 2.6 Å away from it.", "At a charge of +3 the defect can capture an electron from the conduction-band bottom, which frees 4.93 eV. The atoms then rearrange, by 52.7 amu^½ Å in mass-weighted distance, and give 1.42 eV to phonons, so the emission peaks at 3.50 eV. That relaxation includes its change of −0.21 eV from the first supercell to the larger one in r²SCAN, since that cell changed the two charges' energies unequally. The motion and its forces are only those within the cell. An atom moves by 1.5 Å or more, even to the nearest copy of the final structure. Any error in HSE06's gap passes into these energies. This capture is at the level (+3/+2), 1.71 eV above the valence-band top and 4.93 eV below the conduction-band bottom. That isn't among the levels above, since the state at a charge of +2 misses being stable by 0.35 eV where it comes nearest. In that state, with one unpaired electron and 53% of the atoms' spin on one Au, it has 2 O at 2.04 Å and 6 F at 2.41 to 2.44 Å. One pair of parabolas doesn't describe so long a move, so the phonons' energy, the Huang–Rhys factor and the barrier can't be trusted. This isn't the light of a transition within Au's own d or f shells, which wasn't calculated. The electron is taken from its band's edge, though by this method it first traps itself in this crystal, by perhaps 0.66 eV, which would lower the zero-phonon line by as much. In our tests of an earlier version of this method in GaN, emission peaks were 0.15 to 0.9 eV too low, or 4 to 26% of its gap.", "Where Au has a partly filled d or f shell, its levels are less sure, since r²SCAN misplaces such a shell.", "These numbers aren't settled, and are only for information. With the Fermi level at the valence-band top, the formation energy came out at −0.20 eV at a charge of +5.", "With the Fermi level less than 0.27 eV above the valence-band top its energy is below zero, so it would form until it had pushed the Fermi level back.", "The size correction reaches 3.7 eV in the first supercell, so the energy at a charge of +4 and +3 is less sure. The level (+4/+3) lies inside r²SCAN's own valence band, and would leave the gap if it moved with that edge to HSE06's. By this method, the last hole at a charge of +4 is bound hardly more deeply, if at all, than one that traps itself in the perfect crystal, which gains 0.97 eV with its self-interaction avoided. So it may belong or pass to the host, and that charge may not be stable. HSE06 often makes so wide a gap too narrow, by a few tenths of an eV or, in the widest, by over 2 eV, so levels may lie further from one edge or both than is given, and one just inside the true gap may be missed. The edges' error also passes into the formation energies of charged states, and of those with a shallow or localised carrier.", "The search was cut short on the side of more positive charges, so one that isn't counted may be stable near the valence band.", "The chemical potentials rest on energies at 0 K in r²SCAN, by our DFT code, of the elements, the host and any competing phases, each relaxed within its symmetry and searched for lower magnetic states in small cells. Those phases were picked from lists of known and predicted crystals by earlier calculations and learned potentials' estimates, so one may have been missed. Unmeasured cells that seem to be only the host with a little of the guest weren't counted."], "on HSE06": ["Our DFT code then relaxed the perfect cell and eight of the defect's structures in HSE06, on the same lattice. The perfect cell's atoms moved by up to 0.01 Å, which gained 0.02 eV, and the defect's structures were given the same moves beforehand. The valence-band top and the gap of 6.64 eV are HSE06's by our DFT code for the crystal's own cell, whose atoms were relaxed likewise, but on a k-mesh and with its symmetry kept. That hardly changed the gap.", "At each structure's end our DFT code searched for a lower electronic state, with the net spin free. The atoms were held in that search, so it can miss a state that is lower only once they have moved. For the states that count it found none more than 0.03 eV lower.", "Last, this hybrid relaxed the defect straight from each supplied structure. At −1 that gave the state that counts, whose gain on relaxing is from there.", "With r²SCAN, VASP also relaxed the states that are stable or nearly so in a larger supercell, of 132 atoms whose images lie 12.8 Å apart, and corrected them likewise. That changed their energies by +1.68 eV at +5, −0.32 eV at +4, −0.28 eV at +3, 0.00 eV at +2, −0.01 eV at +1, −0.09 eV at 0 and −0.08 eV at −1. HSE06 wasn't run in that cell, and its energies at those charges are given the same changes. A still larger cell might move a level by up to as much again, either way. Any other charge takes the change of the nearest one that was repeated.", "As the Fermi level rises through the gap, the defect's charge goes from +4 to +3, then +1, then −1. (+4/+3) lies 0.29 eV above the valence-band top and 6.35 eV below the conduction-band bottom. (+3/+1) lies 1.44 eV above the valence-band top and 5.19 eV below the conduction-band bottom. It takes more than one electron at once (negative U), and there the charge +2 lies 0.49 eV higher. (+1/−1) lies 3.95 eV above the valence-band top and 2.69 eV below the conduction-band bottom. It takes more than one electron at once (negative U), and there the charge 0 lies 0.78 eV higher.", "Counting from the valence-band top, the study from r²SCAN's energies, in the same gap, has (+4/+3) at 0.48 eV; (+3/+1) at 1.36 eV; (+1/−1) at 3.81 eV.", "At a charge of +3, it has 4 O at 2.02 Å. At a charge of +4, with one unpaired electron and 84% of the atoms' spin on two O and one Au, it has 6 O at 2.02 to 2.33 Å. At a charge of +1, it has 2 O at 2.06 Å and 1 F at 2.51 Å. At a charge of −1, it has 4 Y at 2.61 to 2.72 Å, 4 F at 2.63 to 2.84 Å and 3 O at 2.92 to 3.00 Å, and one F atom has moved 2.6 Å away from it.", "The defect's own relaxation in HSE06 gained 0.15 eV at +5, 0.05 eV at +4, 0.04 eV at +3, 0.01 eV at +2, 0.01 eV at +1, 0.01 eV at 0 and 0.01 eV at −1.", "The following capture's numbers are only for information, and aren't settled, since one of its two states isn't counted as stable. At a charge of +3 the defect can capture an electron from the conduction-band bottom, which frees 4.71 eV. The atoms then rearrange, by 52.7 amu^½ Å in mass-weighted distance, and give 1.58 eV to phonons, so the emission peaks at 3.13 eV. That relaxation includes its change of −0.21 eV from the first supercell to the larger one in r²SCAN, since that cell changed the two charges' energies unequally. Of the first supercell's 1.79 eV, 0.53 eV is the correction for the cell's size, mostly for the ions' polarisation beyond it. The motion and its forces are only those within the cell. An atom moves by 1.5 Å or more, even to the nearest copy of the final structure. By the forces that set off that motion, the phonons' mean energy is 69 meV, and so the Huang–Rhys factor is 23. That makes the band 0.78 eV wide at half its height in the cold, and 0.83 eV at 300 K. The two states' parabolas cross 1.5 eV up, which is the classical barrier to capture without light. Any error in HSE06's gap passes into these energies. This capture is at the level (+3/+2), 1.93 eV above the valence-band top and 4.71 eV below the conduction-band bottom. That isn't among the levels above, since the state at a charge of +2 misses being stable by 0.49 eV where it comes nearest. In that state, with one unpaired electron and 55% of the atoms' spin on one Au, it has 2 O at 2.03 Å and 6 F at 2.40 to 2.43 Å.", "Where Au has a partly filled d or f shell, its levels are less sure, since its starting structures and spins come mostly from semilocal functionals, and a hybrid too can misplace such a shell. That near the valence-band top, and at so high a charge, (+4/+3) may not lie in the gap at all, given the error of the correction for the cell's size.", "In the study in r²SCAN, the last hole at a charge of +4 is bound hardly more deeply, if at all, than one that traps itself in the perfect crystal, which gains 0.97 eV with its self-interaction avoided. So it may belong or pass to the host, and that charge may not be stable. HSE06 often makes so wide a gap too narrow, by a few tenths of an eV or, in the widest, by over 2 eV, so levels may lie further from one edge or both than is given, and one just inside the true gap may be missed.", "The search was cut short on the side of more positive charges, so one that isn't counted may be stable near the valence band."], "on DD-RSH-CAM": ["Our DFT code then relaxed the perfect cell and eight of the defect's structures in DD-RSH-CAM, on the same lattice. The perfect cell's atoms moved by up to 0.01 Å, which gained 0.02 eV, and the defect's structures were given the same moves beforehand. The valence-band top and the gap of 8.52 eV are DD-RSH-CAM's by our DFT code for the crystal's own cell, whose atoms were relaxed likewise, but on a k-mesh and with its symmetry kept. That hardly changed the gap. DD-RSH-CAM's share of exact exchange falls from 100% at short range to 31% at long range, which is the inverse of the crystal's electronic permittivity, and is half way between at 0.3 Å.", "At a charge of +5, some of the holes are in a bond between the host's own O atoms. In DD-RSH-CAM the lowest such bond that we found in the perfect crystal, calculated likewise, has its own level (+2/0) 2.20 eV above the valence-band top. The defect's state in DD-RSH-CAM lies 1.41 eV higher than it would with such holes in such bonds far away, so they are taken as the host's, and that method counts no charge from +5 up. Whether a charge more positive than +3 is stable isn't known.", "At a charge of +4 the relaxation missed a lower structure, that of the next charge, so its levels aren't settled.", "At each structure's end our DFT code searched for a lower electronic state, with the net spin free. The atoms were held in that search, so it can miss a state that is lower only once they have moved. For the states that count it found none more than 0.03 eV lower.", "Last, this hybrid relaxed the defect straight from each supplied structure. At −1 that gave the state that counts, whose gain on relaxing is from there.", "With r²SCAN, VASP also relaxed the states that are stable or nearly so in a larger supercell, of 132 atoms whose images lie 12.8 Å apart, and corrected them likewise. That changed their energies by +1.68 eV at +5, −0.32 eV at +4, −0.28 eV at +3, 0.00 eV at +2, −0.01 eV at +1, −0.09 eV at 0 and −0.08 eV at −1. DD-RSH-CAM wasn't run in that cell, and its energies at those charges are given the same changes. A still larger cell might move a level by up to as much again, either way. Any other charge takes the change of the nearest one that was repeated.", "As the Fermi level rises through the gap, the defect's charge seems to go from +5 to +3, then +1, then −1. (+5/+3) isn't settled, and came out 1.49 eV above the valence-band top and 7.03 eV below the conduction-band bottom. It takes more than one electron at once (negative U), and there the charge +4 lies 0.26 eV higher. (+3/+1) lies 2.53 eV above the valence-band top and 6.00 eV below the conduction-band bottom. It takes more than one electron at once (negative U), and there the charge +2 lies 0.51 eV higher. (+1/−1) lies 5.24 eV above the valence-band top and 3.29 eV below the conduction-band bottom. It takes more than one electron at once (negative U), and there the charge 0 lies 0.83 eV higher.", "Counting from the valence-band top, the study from r²SCAN's energies, in HSE06's gap of 6.6 eV, has (+4/+3) at 0.48 eV; (+3/+1) at 1.36 eV; (+1/−1) at 3.81 eV. That puts (+4/+3) 6.16 eV, (+3/+1) 5.27 eV and (+1/−1) 2.82 eV below HSE06's conduction-band bottom.", "At a charge of +3, it has 4 O at 2.00 Å. At a charge of +5, with two unpaired electrons and 78% of the atoms' spin on one Au and two O, it has 2 O at 2.02 Å and 3 F at 2.27 to 2.43 Å, and one F atom has moved 1.0 Å away from it, and two O have formed a bond of 1.29 Å. At a charge of +1, it has 2 O at 2.06 Å and 1 F at 2.51 Å. At a charge of −1, it has 4 Y at 2.62 to 2.74 Å, 4 F at 2.65 to 2.87 Å and 3 O at 2.93 to 3.01 Å, and one F atom has moved 2.7 Å away from it.", "The defect's own relaxation in DD-RSH-CAM gained 0.33 eV at +5, 0.15 eV at +4, 0.14 eV at +3, 0.05 eV at +2, 0.02 eV at +1, 0.02 eV at 0 and 0.04 eV at −1.", "The following capture's numbers are only for information, and aren't settled, since one of its two states isn't counted as stable. At a charge of +5 the defect can capture an electron from the conduction-band bottom, which frees 6.77 eV. Its luminescence isn't settled, since with the atoms held the charge of +4 came out below its relaxed state, so these numbers are only for information. The relaxation is 1.94 eV within the cell, and −0.52 eV with the correction for its size, which would put the emission's peak at 7.29 eV. This capture is at the level (+5/+4), 1.75 eV above the valence-band top and 6.77 eV below the conduction-band bottom. That isn't among the levels above, since the state at a charge of +4 misses being stable by 0.26 eV where it comes nearest. In that state, with one unpaired electron and 84% of the atoms' spin on two O and one Au, it has 6 O at 2.00 to 2.33 Å.", "Where Au has a partly filled d or f shell, its levels are less sure, since its starting structures and spins come mostly from semilocal functionals, and a hybrid too can misplace such a shell. At a charge of +5 the correction for the cell's size is 0.2 eV. It takes the charge as a point, and hasn't been tested here at so high a charge, so what rests on that state is less sure than usual. The study stops at a charge of +5, though the defect may have more electrons to lose. So a level may be missing where the Fermi level is low.", "In our tests on oxides of Zn, Cd or main-group metals, DD-RSH-CAM's gap was usually wider than the measured one, in nine of them by 0.7 eV on average. So this gap may be too wide, and levels may lie nearer one edge or both than is given.", "The search can miss holes that are trapped on separate anions, and the hybrid was given a further start for them only where its notes say so, on one choice of atoms. So a state with several holes may lie lower than any here, by some tenths of an eV or more, which would move or add levels on the valence band's side."]}, "run_times": ["HSE06 single point, with a search for lower states, in our DFT code (66 atoms): 251 s on 8 vCPUs (AMD EPYC).", "HSE06 relaxation, with a search for lower states, in our DFT code, 8 runs (66 to 67 atoms): 174 to 2,193 s each on 8 vCPUs (AMD EPYC, Intel Xeon).", "HSE06 band edges of the host in our DFT code (6 atoms): 12 s on 16 vCPUs (AMD EPYC).", "HSE06 relaxation of the host's own cell in our DFT code (6 atoms): 43 s on 8 vCPUs (AMD EPYC).", "HSE06 band edges of the host in our DFT code (6 atoms): 22 s on 8 vCPUs (AMD EPYC).", "DD-RSH-CAM single point, with a search for lower states, in our DFT code (66 atoms): 415 s on 8 vCPUs (AMD EPYC).", "DD-RSH-CAM relaxation, with a search for lower states, in our DFT code, 8 runs (66 to 67 atoms): 368 to 2,724 s each on 8 vCPUs (AMD EPYC, Intel Xeon).", "DD-RSH-CAM band edges of the host in our DFT code (6 atoms): 27 s on 16 vCPUs (AMD EPYC).", "DD-RSH-CAM relaxation of the host's own cell in our DFT code (6 atoms): 59 s on 8 vCPUs (AMD EPYC).", "DD-RSH-CAM band edges of the host in our DFT code (6 atoms): 104 s on 8 vCPUs (Intel Xeon).", "HSE06 relaxation, with a search for lower states, in our DFT code, 2 runs (67 atoms): 17 to 25 s each on one H100.", "HSE06 single point, with a search for lower states, in our DFT code (67 atoms): 14 s on one H100.", "DD-RSH-CAM relaxation, with a search for lower states, in our DFT code (67 atoms): 27 s on one H100.", "DD-RSH-CAM single point, with a search for lower states, in our DFT code (67 atoms): 30 s on one H100.", "HSE06 single point of a reference in our DFT code (1 atoms): 15 s on 8 vCPUs (AMD EPYC).", "r²SCAN single point, with a search for lower states, in our DFT code, 5 runs (66 to 67 atoms): 31 to 65 s each on 8 vCPUs (AMD EPYC, AMD EPYC 9755, Intel Xeon).", "r²SCAN single point of a reference in our DFT code (1 atoms): 20 s on 8 vCPUs (Intel Xeon).", "G₀W₀ of the host in our DFT code (6 atoms): 42 s on 16 vCPUs (AMD EPYC).", "G₀W₀ of a doped supercell in our DFT code, 3 runs (67 atoms): 146 to 457 s each on 16 vCPUs (AMD EPYC, AMD EPYC 9755, Intel Xeon)."]}